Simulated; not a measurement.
{"formula": "SrNi2V2O8", "space_group": "I4_1cd", "property": "surface energy and band edges", "of": {"face": "(1 0 0)", "termination": "V, with O at 0.75 Å beneath it as cut"}, "method": {"name": "r²SCAN+U (U = 2.4 eV on Ni and 1 eV on V) on a slab, with HSE06 for the band edges that are marked so", "program": "dft", "known_error": "Magnets with a gap are untested, and on ten faces of other crystals ionisation energies were on average 0.8 eV too low in r²SCAN and 0.4 eV off in HSE06, and up to 1.7 and 1.1 too low. No slab in those tests had a U."}, "notes": ["The slab was started in the crystal's magnetic order, and no other was tried at the face.", "The band edges are the crystal's own, and leave out the face's states in the gap.", "The moments are sizes, for each element's outermost atoms, however deep those lie. Each is within a sphere whose radius is about 0.4 of its atom's shortest bond, so a change in that bond at the face changes the value by that alone.", "With a U, the d or f electrons at a face may have several states, and no other was sought.", "The slab is bare and stoichiometric. A learned potential (PET-OMat) chose its cut and starting positions, from which r²SCAN+U relaxed it, with its middle held. A reconstruction may have been missed.", "The remaining notes are on the crystal's structure and ground state.", "In our tests on oxides of divalent Mn or Ni, the gap in r²SCAN with a U was mostly too narrow, by up to 1.8 eV.", "r²SCAN+U can choose the wrong magnetic order, or give one to a crystal that really has none."], "caution": "Some of these results are doubtful; see the notes after them.", "values": {"surface_energy_J_per_m2": 1.29, "ionisation_energy_eV": 7.14, "electron_affinity_eV": 3.91, "ionisation_energy_hse06_eV": 7.8, "electron_affinity_hse06_eV": 3.49, "gap_at_face_eV": 2.6, "filled_surface_states_above_valence_top_eV": 0.5, "empty_surface_states_below_conduction_bottom_eV": 0.12, "tensile_surface_stress_averaged_over_directions_N_per_m": 3.9, "outer_atoms_move_out_from_slab_middle_A": {"V": -1.32}, "moment_within_spheres_of_topmost_atoms_μB": {"Ni": 1.65}, "their_moment_within_spheres_in_the_crystal_μB": {"Ni": 1.68}}, "structure": {"cell": {"a": 12.179, "c": 8.335}, "sites": [["Sr", "8a", 0, 0, 0], ["Ni", "16b", 0.1666, 0.17, 0.2809], ["V", "16b", 0.0797, 0.2592, 0.9097], ["O", "16b", 0.0037, 0.3521, 0.5035], ["O", "16b", 0.0015, 0.171, 0.3088], ["O", "16b", 0.1605, 0.3314, 0.7741], ["O", "16b", 0.1573, 0.1795, 0.0401]], "relaxed_in": "r²SCAN+U (U = 2.4 eV on Ni and 1 eV on V)", "starting_structure": "a measured one from the Crystallography Open Database", "slab": {"atoms": 156, "thickness_A": 18.3, "surface_cell": {"a": 8.34, "b": 12.18, "gamma": 90.0}}}, "ground_state": {"method": "r²SCAN+U", "program": "dft", "energy_above_hull_meV_per_atom": 0, "magnetic_order": "antiferromagnetic"}, "notes_on_the_results": {"notes": ["Relaxing forms new V–O bonds of 1.67 Å in place of severed ones.", "It moves V atoms by up to 1.9 Å, so the values are of a face that has rearranged, and may no longer end as it was cut.", "The cut breaks 7.9 Ni–O (2.11 Å) and 7.9 V–O (1.68 to 1.74 Å) bonds per nm², for the two new faces together.", "Another cut of this face, which the learned potential puts about as low or lower, wasn't calculated to the end or failed a check."]}, "run_times": {"this_property": ["The learned potential PET-OMat, first guess at the structure, which DFT may not use (52 atoms): 14 s on 4 vCPUs (AMD EPYC).", "The learned potential PET-OMat, screening and relaxations of candidate slabs, 8 runs: from 8 s (at most 96 atoms) to 13 min (at most 200 atoms, 8 faces) on 16 vCPUs, summing to 25 min.", "r²SCAN+U single point, 17 runs (spin-polarised): from 37 s (104 atoms, 2 k-points, cell with vacuum) to 22 min (260 atoms, 6 k-points, cell with vacuum) on 16 vCPUs, summing to 2.1 h.", "r²SCAN+U single point, 6 runs (spin-polarised, cell with vacuum): from 13 min (260 atoms, 6 k-points) to 50 min (156 atoms, 35 k-points) on 32 vCPUs, summing to 3.2 h.", "r²SCAN+U relaxation in a fixed cell, 5 runs (4 k-points, spin-polarised, cell with vacuum): from 1.9 min (104 atoms, 5 steps) to 17 min (156 atoms, 6 steps) on 16 vCPUs, summing to 34 min.", "r²SCAN+U relaxation in a fixed cell (260 atoms, 4 k-points, spin-polarised, cell with vacuum, 7 steps): 16 min on 32 vCPUs (Intel Xeon).", "r²SCAN+U single point with band energies, 3 runs (spin-polarised): from 43 s (52 atoms, 3×3×3 k-mesh, bands at 1 k-point) to 19 min (156 atoms, 9 k-points, bands at 17 k-points, cell with vacuum) on 16 vCPUs, summing to 28 min.", "r²SCAN+U single point with band energies (260 atoms, 6 k-points, bands at 14 k-points, spin-polarised, cell with vacuum): 17 min on 32 vCPUs (AMD EPYC).", "HSE06 single point with band energies (52 atoms, 2×2×2 k-mesh, bands at 1 k-point, spin-polarised): 86 s on 32 vCPUs (AMD EPYC).", "HSE06 single point, 2 runs (104 atoms, spin-polarised, cell with vacuum): 5.8 min (2 k-points) and 16 min (4 k-points) on 16 vCPUs.", "Together these used 183 vCPU-hours.", "These runs were for 6 cuts of its faces together."]}}